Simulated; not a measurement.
{"formula": "Li2GeO3", "space_group": "Cmc2_1", "property": "the optical frequencies, with the atoms that move in each", "method": {"name": "lattice dynamics at Γ, starting from the crystal as relaxed in RPBE", "program": "our DFT code", "run_in": "RPBE", "as_run": ["Our DFT code calculated the vibrations at Γ by perturbation theory in RPBE, for the relaxed crystal."], "in_general": "The harmonic frequencies at the zone centre of the primitive cell are calculated in the ground state's own method and magnetic order, for a metal or an insulator. They leave out the longitudinal shift, anharmonicity and the rest of the zone, so they can't show that a crystal is stable. Against 15 or more crystals' measurements, r²SCAN's and HSE06's highest frequency was typically 2 or 3% off, more if soft. Our DFT code gives the force constants, or VASP the forces on displaced atoms, from which our own scripts take them. The scripts impose the crystal's symmetry and the acoustic sum rule, and find the modes."}, "notes": ["Our DFT code calculated the vibrations at Γ by perturbation theory in RPBE, for the relaxed crystal."], "values": {"lowest_optical_vibration_at_Γ_in_cm⁻¹": 150, "highest_vibration_at_Γ_without_the_longitudinal_shift_in_cm⁻¹": 750}, "structure": {"cell": {"a": 9.823, "b": 5.618, "c": 5.004}, "sites": [["Li", "8b", 0.1759, 0.1549, 0], ["Ge", "4a", 0, 0.3232, 0.4845], ["O", "4a", 0, 0.3677, 0.8524], ["O", "8b", 0.1523, 0.1837, 0.3952]], "relaxed_in": "RPBE", "starting_structure": "a measured one from the Crystallography Open Database"}, "notes_on_the_results": {"notes": ["Optical vibrations at Γ in cm⁻¹, each with the element that has the largest share of its kinetic energy: 150 (61% Ge), 164 (54% Ge), 213 (83% O), 226 (81% O), 240 (46% Li), 240 (73% Ge), 272 (47% O), 281 (57% O), 286 (70% O), 299 (60% Li), 303 (58% Li), 318 (85% Li), 318 (54% Li), 330 (80% O), 358 (70% O), 373 (57% O), 377 (70% O), 383 (55% Li), 395 (80% Li), 407 (79% Li), 430 (69% Li), 431 (85% Li), 441 (91% Li), 441 (89% Li), 449 (81% O), 462 (73% Li), 518 (79% O), 614 (94% O), 654 (88% O), 732 (97% O), 746 (79% O), 746 (78% O), 750 (91% O). In a polar crystal these are the transverse frequencies.", "Each element's frequency in cm⁻¹, if one of its atoms moved in every primitive cell, all in step, with the other atoms held, as a root mean square over sites and directions: Li 370, Ge 336 and O 472. The root mean square of all the frequencies at Γ, with the three acoustic ones as zero, is 419 cm⁻¹."]}, "run_times": {"this_calculation": ["Our DFT code, RPBE DFPT Γ-point phonons with their ground state (12 atoms, 72 k-points): 29 s on 16 vCPUs (Intel Xeon)."]}}